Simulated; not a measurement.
{"formula": "PmPaSe4", "space_group": "C2/m", "property": "effective masses", "method": {"name": "r²SCAN+rVV10 without spin–orbit coupling or phonons, as the bare bands' conductivity masses, averaged over each edge's carriers at 300 K", "program": "Our DFT code and BoltzTraP2 26.3.1"}, "notes": ["The layers lie in the bc plane.", "A carrier's mass is the harmonic mean over directions.", "The distance to the next band is the least at one k-point, among the states within 0.1 eV of the edge.", "Real 4f levels, which are left out, can lie within the gap, and then take the place of a band edge.", "Values are capped at 50 mₑ. A heavier mass is only rough, and the interpolation's noise can make it far too light.", "In reality an actinide's 5f bands are much changed by spin–orbit coupling and by correlation, which are left out, so the figures for any edge that is made of them are only a rough guide.", "Coordinates of k are in the reciprocal axes of the conventional cell.", "The remaining notes are on the crystal's structure and ground state.", "Few compounds of Pa have been made, so a missing competing phase is likelier than usual.", "Pm is calculated as trivalent, with its 4f electrons held in the core, so their moment and levels are left out. Its PAW file is pslibrary's, regenerated with an added f projector that was set by agreement with VASP.", "The gap in r²SCAN+rVV10 is typically 20 to 30% too narrow, by our tests.", "With spin–orbit coupling a gap in r²SCAN+rVV10 is usually too narrow, so it needn't be nearer the real one than the gap without.", "The ground state's values with spin–orbit coupling are our DFT code's without it, plus the changes that VASP finds in r²SCAN, since our DFT code can't add it with our PAW files that hold 4f electrons in the core."], "caution": "Some of these results are doubtful; see the notes after them.", "values": {"electron_mass_mₑ": 4.8, "electron_masses_by_direction_mₑ": {"along b": 2.6, "along c": 4.3, "normal to the bc plane": "over 50"}, "electron_mass_within_layers_mₑ": 3.3, "electron_density_of_states_mass_mₑ": 9.1, "effective_density_of_conduction_states_at_300_K_per_cm3": 6.9e+20, "conduction_bottom_at": "zone-boundary point k = (0, 0, 0.5)", "distance_to_the_next_conduction_band_eV": 0.01, "hole_mass_mₑ": 0.61, "hole_masses_by_direction_mₑ": {"at 8° from [10−1]": 0.39, "along b": 0.57, "at 28° from the normal to the ab plane": 1.6}, "hole_mass_within_layers_mₑ": 0.53, "hole_density_of_states_mass_mₑ": 0.69, "effective_density_of_valence_states_at_300_K_per_cm3": 1.4e+19, "valence_top_at": "zone-boundary point k = (0, 0, 0.5)", "distance_to_the_next_valence_band_eV": 0.66}, "structure": {"cell": {"a": 14.178, "b": 4.212, "c": 7.23, "beta": 120.16}, "sites": [["Pm", "2a", 0, 0, 0], ["Pa", "2d", 0, 0.5, 0.5], ["Se", "4i", 0.1238, 0, 0.4726], ["Se", "4i", 0.377, 0, 0.0641]], "relaxed_in": "r²SCAN+rVV10", "starting_structure": "a calculated one from the Alexandria database"}, "ground_state": {"method": "r²SCAN+rVV10", "program": "our DFT code", "energy_above_hull_meV_per_atom": 53, "magnetic_order_without_4f_moments": "none"}, "notes_on_the_results": {"notes": ["Electrons, whose edge lies at the zone-boundary point k = (0, 0, 0.5): 2.64 mₑ along b, 4.29 along c and 91 normal to the bc plane, with a harmonic mean of 4.82. Within the layers the mass runs from 2.64 mₑ along b to 4.29 along c, with a harmonic mean of 3.27. Their density-of-states mass, with all bands and valleys, is 9.14 mₑ. At the edge's own wavevector, the next band lies 0.18 eV higher. Among the states within 0.1 eV of the edge, that vertical distance falls to about 0.01 eV.", "HSE06 puts the conduction bottom at zone-boundary point k = (0.5, 0.5, 0), so the electrons' masses may differ from these.", "The remaining notes are on the crystal's structure and ground state.", "The ground state's band edges weren't searched for again with spin–orbit coupling, so its gap with that may be too wide."], "on_the_method": {"known_error": "We have no test on bands as narrow as its electrons', whose masses depend strongly on the functional, and whose real carriers often hop as small polarons."}}, "run_times": {"this_property": ["Our DFT code, r²SCAN+rVV10 single point with band energies (6 atoms, 48 k-points, bands at 85 k-points): 20 s on 4 vCPUs (Intel Xeon).", "Our DFT code, r²SCAN+rVV10 single point with band energies, 4 runs (6 atoms, 48 k-points): from 5 s (bands at 276 k-points) to 21 s (bands at 320 k-points) on 16 vCPUs, summing to 54 s.", "BoltzTraP2, band interpolation and Boltzmann transport (6 atoms, 7 bands, 568 irreducible k-points): 7 s on 4 vCPUs (AMD EPYC).", "Together these used 16 vCPU-minutes."]}}